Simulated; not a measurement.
{"series": "a molecule that takes the H off one passivated site (at H110, a dangling bond on Si, backed by three Si) in a stack of SiO₂ on strained Si₀.₇₅Ge₀.₂₅(001), by the molecule", "what_changes": "the molecule", "about": "These values are gathered from the members' own records, and the series may have further members that aren't given here. A pair of members is compared in the methods that have both. The methods disagree on it if two put it in opposite orders, each by more than any stated margin, and it's otherwise too close to tell if one is within that margin. Signs are counted likewise. A percentage is null where the mean size is within the margin. Agreement between methods doesn't show that they're right.", "quantities": [{"quantity": "the barrier from the start, in eV", "methods_and_checks": [{"for": ["HF"], "about": "Plane-wave PAW DFT, with waves that fade out about a cutoff of 510 eV and end at 561, the one k-point (¼, ¼, ¼) and 0.01 eV of Gaussian smearing. A learned potential proposed each route, and r²SCAN and HSE06 each relaxed its ends and its elastic band, unless a member's note says otherwise. The other hybrids are single points on HSE06's path, and the other functionals on r²SCAN's. Each member has its own lowest route, so the partner atoms can differ, as well as what the series changes. A route has a start and an end. Each is this route's own local minimum, with the reactants or the products side by side, and their lowest form can lie well under it. A site alone was relaxed once from the clean stack's structure, with no search for lower forms. Against 10 measured activation energies of H₂'s reaction with dangling bonds and of the H's loss, with zero-point terms, HSE06 was 0.35 eV off on average (16% of their size). That missed our marks, but beat predicting no change between like cases. The others' mean misses were: HISS 0.36 eV (17%), r²SCAN 0.39 eV (18%). At the Si and Ge of a channel, its barriers counted from H₂ in the gas were on average 0.33 eV too low (21%), and its energies to free an H atom 0.48 eV too high (18%). Some of the measured barriers count from H₂ dissolved in the oxide, which could move that first error by 0.1 eV (6%) either way. Those are all in Si, SiGe, SiC or SiO₂, and no other material's, passivant's or step's energy was checked. On SiO₂ on strained Si₀.₇₅Ge₀.₂₅(001): The disorder of so small a cell leaves a built-in field of about 0.5 V/nm in the film, in HSE06, which shifts its levels with depth. The alloy's order has two planes of pure Si and two of half Ge in turn, which a trend with depth will follow. The three planes beside interface 2 have no Ge."}, {"for": ["H₂", "H₂O", "NH₃"], "about": "Plane-wave PAW DFT, with waves that fade out about a cutoff of 510 eV and end at 561, the one k-point (¼, ¼, ¼) and 0.01 eV of Gaussian smearing. A learned potential proposed each route, and r²SCAN and HSE06 each relaxed its ends and its elastic band, unless a member's note says otherwise. The other hybrids are single points on HSE06's path, and the other functionals on r²SCAN's. Each member has its own lowest route, so the partner atoms can differ, as well as what the series changes. A route has a start and an end. Each is this route's own local minimum, with the reactants or the products side by side, and their lowest form can lie well under it. Against 10 measured activation energies of H₂'s reaction with dangling bonds and of the H's loss, with zero-point terms, HSE06 was 0.35 eV off on average (16% of their size). That missed our marks, but beat predicting no change between like cases. The others' mean misses were: HISS 0.36 eV (17%), r²SCAN 0.39 eV (18%). At the Si and Ge of a channel, its barriers counted from H₂ in the gas were on average 0.33 eV too low (21%), and its energies to free an H atom 0.48 eV too high (18%). Some of the measured barriers count from H₂ dissolved in the oxide, which could move that first error by 0.1 eV (6%) either way. Those are all in Si, SiGe, SiC or SiO₂, and no other material's, passivant's or step's energy was checked. On SiO₂ on strained Si₀.₇₅Ge₀.₂₅(001): The disorder of so small a cell leaves a built-in field of about 0.5 V/nm in the film, in HSE06, which shifts its levels with depth. The alloy's order has two planes of pure Si and two of half Ge in turn, which a trend with depth will follow. The three planes beside interface 2 have no Ge."}], "members": [{"member": "HF", "HSE06": 1.51, "HISS": 1.66, "r²SCAN": 1.42, "r²SCAN+rVV10": 1.42, "RPBE": 1.3}, {"member": "H₂", "HSE06": 2.46, "HISS": 2.65, "r²SCAN": 2.45, "r²SCAN+rVV10": 2.45, "RPBE": 2.36}, {"member": "H₂O", "HSE06": 1.26, "HISS": 1.45, "r²SCAN": 1.22, "r²SCAN+rVV10": 1.21, "RPBE": 1.12}, {"member": "NH₃", "HSE06": 1.0, "HISS": 1.16, "r²SCAN": 1.03, "r²SCAN+rVV10": 1.03, "RPBE": 0.93}], "agreement": {"margin": 0.05, "all methods": {"on_each_member's_sign": {"agree": 4, "disagree": 0}, "on_each_pair's_order": {"agree": 6, "disagree": 0}}, "HISS against HSE06": {"on_each_member's_sign": {"agree": 4, "disagree": 0}, "on_each_pair's_order": {"agree": 6, "disagree": 0}, "mean_difference": 0.172, "mean_absolute_difference_as_percent_of_the_mean_size": 11.1, "mean_absolute_difference_in_changes_between_members_as_percent_of_their_mean_size": 3.2}, "r²SCAN against HSE06": {"on_each_member's_sign": {"agree": 4, "disagree": 0}, "on_each_pair's_order": {"agree": 6, "disagree": 0}, "mean_difference": -0.0275, "mean_absolute_difference_as_percent_of_the_mean_size": 2.7, "mean_absolute_difference_in_changes_between_members_as_percent_of_their_mean_size": 8.4}, "r²SCAN+rVV10 against HSE06": {"on_each_member's_sign": {"agree": 4, "disagree": 0}, "on_each_pair's_order": {"agree": 6, "disagree": 0}, "mean_difference": -0.03, "mean_absolute_difference_as_percent_of_the_mean_size": 2.9, "mean_absolute_difference_in_changes_between_members_as_percent_of_their_mean_size": 8.6}, "RPBE against HSE06": {"on_each_member's_sign": {"agree": 4, "disagree": 0}, "on_each_pair's_order": {"agree": 6, "disagree": 0}, "mean_difference": -0.13, "mean_absolute_difference_as_percent_of_the_mean_size": 8.3, "mean_absolute_difference_in_changes_between_members_as_percent_of_their_mean_size": 9.9}}}, {"quantity": "the reverse barrier, in eV", "methods_and_checks": [{"for": ["HF"], "about": "Plane-wave PAW DFT, with waves that fade out about a cutoff of 510 eV and end at 561, the one k-point (¼, ¼, ¼) and 0.01 eV of Gaussian smearing. A learned potential proposed each route, and r²SCAN and HSE06 each relaxed its ends and its elastic band, unless a member's note says otherwise. The other hybrids are single points on HSE06's path, and the other functionals on r²SCAN's. Each member has its own lowest route, so the partner atoms can differ, as well as what the series changes. A route has a start and an end. Each is this route's own local minimum, with the reactants or the products side by side, and their lowest form can lie well under it. A site alone was relaxed once from the clean stack's structure, with no search for lower forms. Against 10 measured activation energies of H₂'s reaction with dangling bonds and of the H's loss, with zero-point terms, HSE06 was 0.35 eV off on average (16% of their size). That missed our marks, but beat predicting no change between like cases. The others' mean misses were: HISS 0.36 eV (17%), r²SCAN 0.39 eV (18%). At the Si and Ge of a channel, its barriers counted from H₂ in the gas were on average 0.33 eV too low (21%), and its energies to free an H atom 0.48 eV too high (18%). Some of the measured barriers count from H₂ dissolved in the oxide, which could move that first error by 0.1 eV (6%) either way. Those are all in Si, SiGe, SiC or SiO₂, and no other material's, passivant's or step's energy was checked. On SiO₂ on strained Si₀.₇₅Ge₀.₂₅(001): The disorder of so small a cell leaves a built-in field of about 0.5 V/nm in the film, in HSE06, which shifts its levels with depth. The alloy's order has two planes of pure Si and two of half Ge in turn, which a trend with depth will follow. The three planes beside interface 2 have no Ge."}, {"for": ["H₂", "H₂O", "NH₃"], "about": "Plane-wave PAW DFT, with waves that fade out about a cutoff of 510 eV and end at 561, the one k-point (¼, ¼, ¼) and 0.01 eV of Gaussian smearing. A learned potential proposed each route, and r²SCAN and HSE06 each relaxed its ends and its elastic band, unless a member's note says otherwise. The other hybrids are single points on HSE06's path, and the other functionals on r²SCAN's. Each member has its own lowest route, so the partner atoms can differ, as well as what the series changes. A route has a start and an end. Each is this route's own local minimum, with the reactants or the products side by side, and their lowest form can lie well under it. Against 10 measured activation energies of H₂'s reaction with dangling bonds and of the H's loss, with zero-point terms, HSE06 was 0.35 eV off on average (16% of their size). That missed our marks, but beat predicting no change between like cases. The others' mean misses were: HISS 0.36 eV (17%), r²SCAN 0.39 eV (18%). At the Si and Ge of a channel, its barriers counted from H₂ in the gas were on average 0.33 eV too low (21%), and its energies to free an H atom 0.48 eV too high (18%). Some of the measured barriers count from H₂ dissolved in the oxide, which could move that first error by 0.1 eV (6%) either way. Those are all in Si, SiGe, SiC or SiO₂, and no other material's, passivant's or step's energy was checked. On SiO₂ on strained Si₀.₇₅Ge₀.₂₅(001): The disorder of so small a cell leaves a built-in field of about 0.5 V/nm in the film, in HSE06, which shifts its levels with depth. The alloy's order has two planes of pure Si and two of half Ge in turn, which a trend with depth will follow. The three planes beside interface 2 have no Ge."}], "members": [{"member": "HF", "HSE06": 1.78, "HISS": 1.95, "r²SCAN": 1.77, "r²SCAN+rVV10": 1.77, "RPBE": 1.6}, {"member": "H₂", "HSE06": 2.46, "HISS": 2.66, "r²SCAN": 2.45, "r²SCAN+rVV10": 2.45, "RPBE": 2.36}, {"member": "H₂O", "HSE06": 1.41, "HISS": 1.57, "r²SCAN": 1.42, "r²SCAN+rVV10": 1.41, "RPBE": 1.35}, {"member": "NH₃", "HSE06": 0.91, "HISS": 1.05, "r²SCAN": 0.95, "r²SCAN+rVV10": 0.96, "RPBE": 0.89}], "agreement": {"margin": 0.05, "all methods": {"on_each_member's_sign": {"agree": 4, "disagree": 0}, "on_each_pair's_order": {"agree": 6, "disagree": 0}}, "HISS against HSE06": {"on_each_member's_sign": {"agree": 4, "disagree": 0}, "on_each_pair's_order": {"agree": 6, "disagree": 0}, "mean_difference": 0.168, "mean_absolute_difference_as_percent_of_the_mean_size": 10.2, "mean_absolute_difference_in_changes_between_members_as_percent_of_their_mean_size": 3.8}, "r²SCAN against HSE06": {"on_each_member's_sign": {"agree": 4, "disagree": 0}, "on_each_pair's_order": {"agree": 6, "disagree": 0}, "mean_difference": 0.0075, "mean_absolute_difference_as_percent_of_the_mean_size": 1.1, "mean_absolute_difference_in_changes_between_members_as_percent_of_their_mean_size": 3.4}, "r²SCAN+rVV10 against HSE06": {"on_each_member's_sign": {"agree": 4, "disagree": 0}, "on_each_pair's_order": {"agree": 6, "disagree": 0}, "mean_difference": 0.0075, "mean_absolute_difference_as_percent_of_the_mean_size": 1.1, "mean_absolute_difference_in_changes_between_members_as_percent_of_their_mean_size": 3.8}, "RPBE against HSE06": {"on_each_member's_sign": {"agree": 4, "disagree": 0}, "on_each_pair's_order": {"agree": 6, "disagree": 0}, "mean_difference": -0.09, "mean_absolute_difference_as_percent_of_the_mean_size": 5.5, "mean_absolute_difference_in_changes_between_members_as_percent_of_their_mean_size": 10.4}}}, {"quantity": "the reaction energy, in eV", "methods_and_checks": [{"for": ["HF"], "about": "Plane-wave PAW DFT, with waves that fade out about a cutoff of 510 eV and end at 561, the one k-point (¼, ¼, ¼) and 0.01 eV of Gaussian smearing. A learned potential proposed each route, and r²SCAN and HSE06 each relaxed its ends and its elastic band, unless a member's note says otherwise. The other hybrids are single points on HSE06's path, and the other functionals on r²SCAN's. Each member has its own lowest route, so the partner atoms can differ, as well as what the series changes. A route has a start and an end. Each is this route's own local minimum, with the reactants or the products side by side, and their lowest form can lie well under it. A site alone was relaxed once from the clean stack's structure, with no search for lower forms. Against 10 measured activation energies of H₂'s reaction with dangling bonds and of the H's loss, with zero-point terms, HSE06 was 0.35 eV off on average (16% of their size). That missed our marks, but beat predicting no change between like cases. The others' mean misses were: HISS 0.36 eV (17%), r²SCAN 0.39 eV (18%). At the Si and Ge of a channel, its barriers counted from H₂ in the gas were on average 0.33 eV too low (21%), and its energies to free an H atom 0.48 eV too high (18%). Some of the measured barriers count from H₂ dissolved in the oxide, which could move that first error by 0.1 eV (6%) either way. Those are all in Si, SiGe, SiC or SiO₂, and no other material's, passivant's or step's energy was checked. On SiO₂ on strained Si₀.₇₅Ge₀.₂₅(001): The disorder of so small a cell leaves a built-in field of about 0.5 V/nm in the film, in HSE06, which shifts its levels with depth. The alloy's order has two planes of pure Si and two of half Ge in turn, which a trend with depth will follow. The three planes beside interface 2 have no Ge."}, {"for": ["H₂", "H₂O", "NH₃"], "about": "Plane-wave PAW DFT, with waves that fade out about a cutoff of 510 eV and end at 561, the one k-point (¼, ¼, ¼) and 0.01 eV of Gaussian smearing. A learned potential proposed each route, and r²SCAN and HSE06 each relaxed its ends and its elastic band, unless a member's note says otherwise. The other hybrids are single points on HSE06's path, and the other functionals on r²SCAN's. Each member has its own lowest route, so the partner atoms can differ, as well as what the series changes. A route has a start and an end. Each is this route's own local minimum, with the reactants or the products side by side, and their lowest form can lie well under it. Against 10 measured activation energies of H₂'s reaction with dangling bonds and of the H's loss, with zero-point terms, HSE06 was 0.35 eV off on average (16% of their size). That missed our marks, but beat predicting no change between like cases. The others' mean misses were: HISS 0.36 eV (17%), r²SCAN 0.39 eV (18%). At the Si and Ge of a channel, its barriers counted from H₂ in the gas were on average 0.33 eV too low (21%), and its energies to free an H atom 0.48 eV too high (18%). Some of the measured barriers count from H₂ dissolved in the oxide, which could move that first error by 0.1 eV (6%) either way. Those are all in Si, SiGe, SiC or SiO₂, and no other material's, passivant's or step's energy was checked. On SiO₂ on strained Si₀.₇₅Ge₀.₂₅(001): The disorder of so small a cell leaves a built-in field of about 0.5 V/nm in the film, in HSE06, which shifts its levels with depth. The alloy's order has two planes of pure Si and two of half Ge in turn, which a trend with depth will follow. The three planes beside interface 2 have no Ge."}], "members": [{"member": "HF", "HSE06": -0.27, "HISS": -0.29, "r²SCAN": -0.35, "r²SCAN+rVV10": -0.35, "RPBE": -0.3}, {"member": "H₂", "HSE06": 0.0, "HISS": 0.0, "r²SCAN": 0.0, "r²SCAN+rVV10": 0.0, "RPBE": 0.0}, {"member": "H₂O", "HSE06": -0.15, "HISS": -0.12, "r²SCAN": -0.19, "r²SCAN+rVV10": -0.19, "RPBE": -0.23}, {"member": "NH₃", "HSE06": 0.09, "HISS": 0.1, "r²SCAN": 0.08, "r²SCAN+rVV10": 0.07, "RPBE": 0.05}], "agreement": {"margin": 0.05, "all methods": {"on_each_member's_sign": {"agree": 2, "disagree": 0, "too_close_to_tell": 2}, "on_each_pair's_order": {"agree": 5, "disagree": 0, "too_close_to_tell": 1}}, "HISS against HSE06": {"on_each_member's_sign": {"agree": 3, "disagree": 0, "too_close_to_tell": 1}, "on_each_pair's_order": {"agree": 6, "disagree": 0}, "mean_difference": 0.005, "mean_absolute_difference_as_percent_of_the_mean_size": 11.8, "mean_absolute_difference_in_changes_between_members_as_percent_of_their_mean_size": 13.0}, "r²SCAN against HSE06": {"on_each_member's_sign": {"agree": 3, "disagree": 0, "too_close_to_tell": 1}, "on_each_pair's_order": {"agree": 6, "disagree": 0}, "mean_difference": -0.0325, "mean_absolute_difference_as_percent_of_the_mean_size": 25.5, "mean_absolute_difference_in_changes_between_members_as_percent_of_their_mean_size": 22.0}, "r²SCAN+rVV10 against HSE06": {"on_each_member's_sign": {"agree": 3, "disagree": 0, "too_close_to_tell": 1}, "on_each_pair's_order": {"agree": 6, "disagree": 0}, "mean_difference": -0.035, "mean_absolute_difference_as_percent_of_the_mean_size": 27.5, "mean_absolute_difference_in_changes_between_members_as_percent_of_their_mean_size": 21.1}, "RPBE against HSE06": {"on_each_member's_sign": {"agree": 2, "disagree": 0, "too_close_to_tell": 2}, "on_each_pair's_order": {"agree": 5, "disagree": 0, "too_close_to_tell": 1}, "mean_difference": -0.0375, "mean_absolute_difference_as_percent_of_the_mean_size": 29.4, "mean_absolute_difference_in_changes_between_members_as_percent_of_their_mean_size": 20.3}}}, {"quantity": "the top's height over the separated reactants, with the site neutral, any molecule in the gas and any carrier at the band edge of Si₀.₇₅Ge₀.₂₅, in eV", "methods_and_checks": [{"for": ["HF"], "about": "Plane-wave PAW DFT, with waves that fade out about a cutoff of 510 eV and end at 561, the one k-point (¼, ¼, ¼) and 0.01 eV of Gaussian smearing. A learned potential proposed each route, and r²SCAN and HSE06 each relaxed its ends and its elastic band, unless a member's note says otherwise. The other hybrids are single points on HSE06's path, and the other functionals on r²SCAN's. Each member has its own lowest route, so the partner atoms can differ, as well as what the series changes. A route has a start and an end. Each is this route's own local minimum, with the reactants or the products side by side, and their lowest form can lie well under it. A site alone was relaxed once from the clean stack's structure, with no search for lower forms. Against 10 measured activation energies of H₂'s reaction with dangling bonds and of the H's loss, with zero-point terms, HSE06 was 0.35 eV off on average (16% of their size). That missed our marks, but beat predicting no change between like cases. The others' mean misses were: HISS 0.36 eV (17%), r²SCAN 0.39 eV (18%). At the Si and Ge of a channel, its barriers counted from H₂ in the gas were on average 0.33 eV too low (21%), and its energies to free an H atom 0.48 eV too high (18%). Some of the measured barriers count from H₂ dissolved in the oxide, which could move that first error by 0.1 eV (6%) either way. Those are all in Si, SiGe, SiC or SiO₂, and no other material's, passivant's or step's energy was checked. On SiO₂ on strained Si₀.₇₅Ge₀.₂₅(001): The disorder of so small a cell leaves a built-in field of about 0.5 V/nm in the film, in HSE06, which shifts its levels with depth. The alloy's order has two planes of pure Si and two of half Ge in turn, which a trend with depth will follow. The three planes beside interface 2 have no Ge."}, {"for": ["H₂", "H₂O", "NH₃"], "about": "Plane-wave PAW DFT, with waves that fade out about a cutoff of 510 eV and end at 561, the one k-point (¼, ¼, ¼) and 0.01 eV of Gaussian smearing. A learned potential proposed each route, and r²SCAN and HSE06 each relaxed its ends and its elastic band, unless a member's note says otherwise. The other hybrids are single points on HSE06's path, and the other functionals on r²SCAN's. Each member has its own lowest route, so the partner atoms can differ, as well as what the series changes. A route has a start and an end. Each is this route's own local minimum, with the reactants or the products side by side, and their lowest form can lie well under it. Against 10 measured activation energies of H₂'s reaction with dangling bonds and of the H's loss, with zero-point terms, HSE06 was 0.35 eV off on average (16% of their size). That missed our marks, but beat predicting no change between like cases. The others' mean misses were: HISS 0.36 eV (17%), r²SCAN 0.39 eV (18%). At the Si and Ge of a channel, its barriers counted from H₂ in the gas were on average 0.33 eV too low (21%), and its energies to free an H atom 0.48 eV too high (18%). Some of the measured barriers count from H₂ dissolved in the oxide, which could move that first error by 0.1 eV (6%) either way. Those are all in Si, SiGe, SiC or SiO₂, and no other material's, passivant's or step's energy was checked. On SiO₂ on strained Si₀.₇₅Ge₀.₂₅(001): The disorder of so small a cell leaves a built-in field of about 0.5 V/nm in the film, in HSE06, which shifts its levels with depth. The alloy's order has two planes of pure Si and two of half Ge in turn, which a trend with depth will follow. The three planes beside interface 2 have no Ge."}], "members": [{"member": "HF", "HSE06": 1.66, "HISS": 1.76, "r²SCAN": 1.38, "r²SCAN+rVV10": 1.23, "RPBE": 1.8}, {"member": "H₂", "HSE06": 2.78, "HISS": 2.93, "r²SCAN": 2.71, "r²SCAN+rVV10": 2.61, "RPBE": 2.92}, {"member": "H₂O", "HSE06": 1.74, "HISS": 1.83, "r²SCAN": 1.46, "r²SCAN+rVV10": 1.25, "RPBE": 2.07}, {"member": "NH₃", "HSE06": 1.83, "HISS": 1.9, "r²SCAN": 1.59, "r²SCAN+rVV10": 1.34, "RPBE": 2.29}], "agreement": {"margin": 0.05, "all methods": {"on_each_member's_sign": {"agree": 4, "disagree": 0}, "on_each_pair's_order": {"agree": 5, "disagree": 0, "too_close_to_tell": 1}}, "HISS against HSE06": {"on_each_member's_sign": {"agree": 4, "disagree": 0}, "on_each_pair's_order": {"agree": 6, "disagree": 0}, "mean_difference": 0.103, "mean_absolute_difference_as_percent_of_the_mean_size": 5.1, "mean_absolute_difference_in_changes_between_members_as_percent_of_their_mean_size": 7.2}, "r²SCAN against HSE06": {"on_each_member's_sign": {"agree": 4, "disagree": 0}, "on_each_pair's_order": {"agree": 6, "disagree": 0}, "mean_difference": -0.217, "mean_absolute_difference_as_percent_of_the_mean_size": 10.9, "mean_absolute_difference_in_changes_between_members_as_percent_of_their_mean_size": 19.4}, "r²SCAN+rVV10 against HSE06": {"on_each_member's_sign": {"agree": 4, "disagree": 0}, "on_each_pair's_order": {"agree": 5, "disagree": 0, "too_close_to_tell": 1}, "mean_difference": -0.395, "mean_absolute_difference_as_percent_of_the_mean_size": 19.7, "mean_absolute_difference_in_changes_between_members_as_percent_of_their_mean_size": 29.6}, "RPBE against HSE06": {"on_each_member's_sign": {"agree": 4, "disagree": 0}, "on_each_pair's_order": {"agree": 6, "disagree": 0}, "mean_difference": 0.268, "mean_absolute_difference_as_percent_of_the_mean_size": 13.4, "mean_absolute_difference_in_changes_between_members_as_percent_of_their_mean_size": 33.3}}}]}